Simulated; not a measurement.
{"formula": "C12H10Li2N4O10", "space_group": "P2_1/m", "property": "orbital make-up of the electronic states", "method": {"name": "r²SCAN+rVV10, with Löwdin's projections of the states", "program": "our DFT code", "known_error": "In our tests on 61 crystals, our DFT code and VASP agreed within 0.05 eV on a centre and 1 point on a share nine times in ten, but another choice of orbitals often changes a share by 10 to 60% of itself, and typically moves a centre by 0.1 eV, or by 0.3 for an early metal's d and 0.7 for a metal's p."}, "notes": ["Our DFT code projects the states on free atoms' orbitals, made orthogonal by Löwdin's method, and our own script averages over energy, so counts and shares are approximate.", "A shell's centre is the mean energy of the middle 80% of its filled states, over all its element's atoms, and its marks are the means around their 10% and 90% points. Its count includes its share of the bonds, so a formally empty shell has one too.", "Energies are from the valence-band top, and states are counted down to −12 eV. A shell may have gaps between its marks, so its centre is a mean and needn't be a level. Weight in a distant band can pull a mark far out, and the centre too.", "The shares of the highest filled and the lowest empty state are means over any states that are degenerate with them. Those within 0.3 eV can differ, since a flatter band nearby can outweigh that state.", "The rest of the states lies in shells that aren't named, such as most elements' outer s, or in no orbital, as between the atoms. Most metals' empty p shells aren't projected on, so their neighbours' counts and shares take in part of that weight.", "The remaining notes are on the crystal's structure and ground state.", "The gap in r²SCAN+rVV10 is typically 20 to 30% too narrow, by our tests."], "caution": "Some of these results are doubtful; see the notes after them.", "values": {"filled_shells": {"C 2p": {"electrons_per_atom": 2.4, "centre_eV": -5.62, "lower_mark_eV": -10.4, "upper_mark_eV": -1.2}, "O 2p": {"electrons_per_atom": 4.8, "centre_eV": -3.4, "lower_mark_eV": -7.5, "upper_mark_eV": -0.8}, "N 2p": {"electrons_per_atom": 3.5, "centre_eV": -3.69, "lower_mark_eV": -8.7, "upper_mark_eV": -0.4}, "H 1s": {"electrons_per_atom": 0.5, "centre_eV": -6.49, "lower_mark_eV": -9.8, "upper_mark_eV": -3.3}}, "shares_within_0.3_eV_of_the_valence_band_top_percent": {"N 2p": 40, "O 2p": 27, "C 2p": 18, "H 1s": 3, "the rest": 12}, "shares_within_0.3_eV_of_the_conduction_band_bottom_percent": {"N 2p": 50, "C 2p": 34, "O 2p": 11, "the rest": 4}, "shares_of_the_highest_filled_state_percent": {"N 2p": 36, "O 2p": 33, "C 2p": 18, "H 1s": 2, "the rest": 11}, "shares_of_the_lowest_empty_state_percent": {"N 2p": 50, "C 2p": 33, "O 2p": 12, "H 1s": 1, "the rest": 5}}, "structure": {"cell": {"a": 3.428, "b": 12.061, "c": 8.392, "beta": 100.73}, "sites": [["Li", "2e", 0.1343, 0.25, -0.0014], ["C", "4f", 0.1984, 0.0529, 0.7869], ["C", "4f", 0.2587, 0.1552, 0.6918], ["C", "4f", 0.3526, 0.1554, 0.5372], ["O", "2e", 0.6948, 0.25, 0.1205], ["O", "4f", 0.0921, 0.0762, 0.9231], ["O", "4f", 0.2468, 0.5398, 0.7325], ["N", "2e", 0.2122, 0.25, 0.766], ["N", "2e", 0.3996, 0.25, 0.4606], ["H", "2a", 0, 0, 0], ["H", "4f", 0.2774, 0.6845, 0.8095], ["H", "4f", 0.3901, 0.0796, 0.4728]], "relaxed_in": "r²SCAN+rVV10", "starting_structure": "a measured one from the Crystallography Open Database"}, "ground_state": {"method": "r²SCAN+rVV10", "program": "our DFT code", "energy_above_hull_meV_per_atom": 178, "magnetic_order": "none"}, "notes_on_the_results": {"notes": ["What a shell has below the lowest energy that is counted, as in the 2s bands of N, O and F, is left out, so its count can be short. That limit may run through a band here, so the marks and centres of C 2p may depend on it.", "The remaining notes are on the crystal's structure and ground state.", "Its volume ends 7% smaller than in the measured structure from which it began. The calculation leaves out thermal and zero-point expansion."]}, "run_times": {"this_property": ["Our DFT code, r²SCAN+rVV10 single point with density of states (38 atoms, 72 k-points, 595-point k-mesh for the density of states): 50 s on 16 vCPUs (AMD EPYC)."]}}